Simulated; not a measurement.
{"formula": "C16H17N3O3", "space_group": "P-1", "property": "band gap", "method": {"name": "HSE06, without phonons or spin–orbit coupling, but for the values that name the coupling", "program": "dft", "known_error": "In our tests on crystals of molecules or rare-gas atoms, HSE06's gap was 2 to 4.6 eV narrower than our G₀W₀'s and 3.8 narrower than one measured band gap, though 0.3 above one edge of absorption."}, "notes": ["Coordinates of k are in the reciprocal axes of the conventional cell."], "values": {"band_gap_eV": 4.53, "gap_type": "indirect, but nearly direct", "valence_top_at": "Γ", "conduction_bottom_at": "zone-boundary point k = (0.5, 0, −0.5)", "least_direct_gap_eV": 4.56, "least_direct_gap_at": "zone-boundary point k = (0.5, 0.5, −0.5)", "band_gap_with_spin_orbit_eV": 4.53}, "structure": {"cell": {"a": 5.353, "b": 8.374, "c": 16.375, "alpha": 95.36, "beta": 96.63, "gamma": 90.99}, "sites": [["C", "2i", 0.0291, 0.19, 0.0724], ["C", "2i", 0.1128, 0.7647, 0.7935], ["C", "2i", 0.084, 0.1463, 0.2407], ["C", "2i", 0.1396, 0.7416, 0.8768], ["C", "2i", 0.103, 0.1316, 0.3318], ["C", "2i", 0.2245, 0.1002, 0.1059], ["C", "2i", 0.2098, 0.7129, 0.4989], ["C", "2i", 0.2348, 0.2768, 0.7816], ["C", "2i", 0.2533, 0.0788, 0.1898], ["C", "2i", 0.2637, 0.2322, 0.8618], ["C", "2i", 0.3177, 0.5996, 0.4372], ["C", "2i", 0.3615, 0.5992, 0.1068], ["C", "2i", 0.3791, 0.4272, 0.6694], ["C", "2i", 0.3887, 0.556, 0.1872], ["C", "2i", 0.4084, 0.3828, 0.7567], ["C", "2i", 0.4646, 0.2948, 0.9177], ["H", "2i", 0.0573, 0.9362, 0.6517], ["H", "2i", -0.0079, 0.7931, 0.9929], ["H", "2i", 0.0491, 0.7743, 0.4701], ["H", "2i", 0.0764, 0.2295, 0.7382], ["H", "2i", 0.114, 0.2501, 0.3658], ["H", "2i", 0.1437, 0.6414, 0.5445], ["H", "2i", 0.1286, 0.1482, 0.88], ["H", "2i", 0.2465, 0.7127, 0.7544], ["H", "2i", 0.1843, 0.4079, 0.6411], ["H", "2i", 0.2049, 0.5494, 0.0634], ["H", "2i", 0.2911, 0.6688, 0.9011], ["H", "2i", 0.2527, 0.4734, 0.2062], ["H", "2i", 0.3567, 0.0457, 0.0669], ["H", "2i", 0.3483, 0.8039, 0.5283], ["H", "2i", 0.4078, 0.0092, 0.215], ["H", "2i", 0.4365, 0.5516, 0.6655], ["H", "2i", 0.4851, 0.2613, 0.9805], ["O", "2i", 0.2899, 0.4539, 0.4331], ["O", "2i", 0.3038, 0.1033, 0.5854], ["O", "2i", 0.3316, 0.059, 0.3635], ["N", "2i", 0.2922, 0.8972, 0.3542], ["N", "2i", 0.4554, 0.6649, 0.3813], ["N", "2i", 0.4903, 0.832, 0.3854]], "relaxed_in": "r²SCAN+rVV10", "starting_structure": "a measured one from the Crystallography Open Database"}, "ground_state": {"method": "r²SCAN+rVV10", "program": "dft", "energy_above_hull_meV_per_atom": 318, "band_gap_eV": 3.52, "magnetic_order": "none"}, "notes_on_the_results": {"notes": ["Spin–orbit coupling doesn't change the gap in r²SCAN on this structure, and so is taken not to change HSE06's.", "The remaining notes are on the crystal's structure and ground state.", "Its volume ends 5% smaller than in the measured structure from which it began. The calculation leaves out thermal and zero-point expansion."]}, "run_times": {"this_property": ["HSE06 single point with band energies (78 atoms, 8 k-points, bands at 4 k-points): 72 s on 32 vCPUs (Intel Xeon).", "r²SCAN single point, 2 runs (78 atoms): 13 s (16 k-points) and 41 s (60 k-points) on 16 vCPUs (Intel Xeon).", "r²SCAN single point with band energies, 2 runs (78 atoms, 16 k-points): 13 s (bands at 64 k-points) and 23 s (bands at 14 k-points) on 16 vCPUs.", "r²SCAN+SOC single point with band energies (78 atoms, 16 k-points, with a search for the band edges over many further k-points): 36 s on 16 vCPUs (Intel Xeon).", "Together these used 72 vCPU-minutes.", "Of these, the runs added for a study of the band edges with spin–orbit coupling (methods run: r²SCAN, r²SCAN+SOC) used 34 vCPU-minutes.", "A calculation may also rest on runs that weren't added for it."]}}